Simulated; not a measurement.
{"formula": "Ti4Nb2In", "space_group": "C2/m", "property": "magnetocrystalline anisotropy and orbital moments", "method": {"name": "r²SCAN with spin–orbit coupling, in the projected form, by second variation, summed by tetrahedra, without the spins' canting", "program": "dft", "known_error": "On 20 ferromagnetic metals in our tests, given their measured structures and orders, it had the measured easy direction for 16 and the anisotropy constant within a factor of two for 10, but another order can reverse its sign. r²SCAN has no unique form for spins that can tilt. On 60 random magnets with small cells, in the DFT code but with smearing, older PAW data and coarser k-meshes, the spin–orbit part in its multicollinear form, which we trust less, differed from the projected form's by a median of 21%, and had the other sign for 6."}, "notes": ["The anisotropy is for 0 K, and includes the dipolar energy. We haven't tested the orbital moments against measurements.", "An element's sites are numbered as they come in the structure.", "The remaining notes are on the crystal's structure and ground state.", "r²SCAN can give a metal moments that are too large, or that the real one lacks, and can choose the wrong order."], "caution": "Some of these results are doubtful; see the notes after them.", "values": {"anisotropy_constant_MJ_per_m3": 0.0026, "anisotropy_energy_meV_per_magnetic_atom": 0.0005, "hard_axis": "[302]", "direction_is_clear_of_the_k_point_error": false, "spin_magnetisation_T": 0.43, "orbital_moments_μB": {"spins along b": {"Ti1": -0.019, "Ti2": -0.023, "Nb": -0.007, "In": -0.004}, "spins along [0.02 0 1]": {"Ti1": -0.018, "Ti2": -0.019, "Nb": -0.01, "In": -0.003}}}, "structure": {"cell": {"a": 19.418, "b": 4.678, "c": 2.866, "beta": 101.49}, "sites": [["Ti", "4i", 0.1475, 0, 0.8708], ["Ti", "4i", 0.4256, 0, 0.5167], ["Nb", "4i", 0.2857, 0, 0.6877], ["In", "2a", 0, 0, 0]], "relaxed_in": "r²SCAN", "starting_structure": "a calculated one from the Alexandria database"}, "ground_state": {"method": "r²SCAN", "program": "dft", "energy_above_hull_meV_per_atom": 48, "magnetic_order": "ferromagnetic"}, "notes_on_the_results": {"notes": ["Spin–orbit coupling is added to the collinear state by second variation. In r²SCAN the spin moments within atomic spheres are Ti1 0.84, Ti2 1.08, Nb −0.10, In −0.05 μB.", "The easiest direction comes out as b. Spins along [0.02 0 1] cost 0.0005 meV per magnetic atom more, and along [302], the hardest, 0.0507. The barrier between the first two is K = 0.0026 MJ/m³, to within about 0.0104 from the k-points and how they are summed. K is too near its error, so which direction is easier isn't settled.", "In meV per magnetic atom, the energy along [0.02 0 1] less that along b is made of +0.0001 from spin–orbit coupling in second variation with smearing, +0.0041 from removing the smearing and −0.0037 from the dipolar fields between the atoms (without a sample's shape). Half the change in each element's spin–orbit energy is Ti −0.0014, Nb −0.0017, In +0.0021. That splits what two elements cause together equally between them, and would add up to the first part if second order were exact. Here the shares add up to −0.0010, which is far from it, so they are at best a rough guide to which element causes the anisotropy.", "Orbital moments are means over a site's atoms, projected on orthogonalised (Löwdin) atomic orbitals, in second variation, and positive where parallel to the atom's spin.", "The anisotropy field 2|K|/M would be 0.0153 T and the hardness 0.13, but no field, magnetic hardness or energy product is given as a value, since K's sign isn't settled.", "The elements' parts nearly cancel, so second variation may be far off a self-consistent result.", "The dipolar part is summed over the spin density of the run without spin–orbit coupling. It leaves out each atom's field on itself, taking an atom to be all the points that lie nearest to it. With touching spheres as the atoms, it would be −0.0040 meV per magnetic atom, in place of −0.0037.", "In its projected form, r²SCAN sees the spin density only along the direction that is being tested, so a tilt of the spins away from that direction has no exchange field. Symmetry lets the spins cant when they lie along some of these directions. The projected form leaves out the energy of that canting, which can exceed the whole anisotropy, and reverse its sign.", "The finest k-mesh has 2,912 points. The directions' energies are summed on it by tetrahedra, which have no smearing but converge more slowly with the k-mesh. The density, the spin and orbital moments and the elements' shares have a Gaussian smearing of 0.1 eV. The PAW data and the cutoff, of 396 eV, are the defaults of the DFT code."]}, "run_times": {"this_property": ["r²SCAN single point (7 atoms, 364 k-points, spin-polarised): 52 s on 4 vCPUs (Intel Xeon).", "NumPy and SciPy, dipolar sum over the spin density: 5 s on 4 vCPUs (Intel Xeon).", "r²SCAN single point with force-theorem magnetic anisotropy, continued from the converged state, 2 runs (7 atoms, 364 k-points, spin-polarised): 2.0 min and 8.8 min (2,912-point k-mesh for the non-self-consistent bands) on 4 vCPUs (Intel Xeon).", "Together these used 47 vCPU-minutes."]}}